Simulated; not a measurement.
{"formula": "CuCl", "space_group": "F-43m", "property": "relaxed structure and ground state", "method": {"name": "r²SCAN+D3", "program": "dft", "in_general": "The crystal is relaxed with density functional theory in a plane-wave PAW code, using r²SCAN+D3, with spin. That is r²SCAN, a meta-GGA functional, with the D3(BJ) correction for dispersion forces. DFT starts from a learned potential's guess (PET-MAD or PET-OMat) where that lies near the starting structure, and from the starting structure too where the guess goes far. A few collinear magnetic orders are tried wherever a moment survives, and the relaxation keeps the starting symmetry unless such an order lowers it. All this is at 0 K, for perfectly ordered crystals, without zero-point energy, spin–orbit coupling or a Hubbard U. D3 adds an attraction between pairs of atoms, whose strength goes by their elements and their numbers of neighbours. It is used with Becke–Johnson damping and without its three-body term. D4 has one, but its pair terms differ too, since they depend on charges and have other fitted numbers. In the binding between layers, chains or molecules, that difference outweighed the triples in about half of 38 crystals that we compared. For some elements the pairs' strength can change abruptly with the number of neighbours, which put steps of up to 75 meV per atom in the energies of their measured crystals as we scaled the cells. Such steps turned up with Cr, Mn, Fe, Co, Ni, Ge, Mo, Tc, Ru, Pd, In, Sn, W, Re, Tl and Pb, though seldom with some of them.", "caveats": ["r²SCAN binds monovalent Cu in halides too weakly against divalent Cu and the metal, by 0.3 to 0.5 eV for each Cu atom in our tests against measurement. So it makes the real CuCl, CuBr and CuI unstable, and halides with less Cu too stable."]}, "notes": ["r²SCAN binds monovalent Cu in halides too weakly against divalent Cu and the metal, by 0.3 to 0.5 eV for each Cu atom in our tests against measurement. So it makes the real CuCl, CuBr and CuI unstable, and halides with less Cu too stable."], "values": {"volume_Å3_per_atom": 18.84, "density_g_per_cm3": 4.36, "formation_energy_eV_per_atom": -0.547, "band_gap_eV": 1.01, "least_direct_gap_eV": 1.01, "magnetic_order": "none"}, "structure": {"cell": {"a": 5.321}, "sites": [["Cu", "4a", 0, 0, 0], ["Cl", "4c", 0.25, 0.25, 0.25]], "relaxed_in": "r²SCAN+D3", "starting_structure": "a measured one from the Crystallography Open Database", "before_relaxation": {"space_group": "F-43m", "cell": {"a": 5.42}, "sites": [["Cu", "4a", 0, 0, 0], ["Cl", "4c", 0.25, 0.25, 0.25]]}}, "measured": ["Measured at an unlisted temperature: a = 5.420 Å (Hull and Keen, Physical Review B, 1994; COD 9013925). The relaxed volume is 5.4% smaller."], "notes_on_the_results": {"notes": ["Relaxed CuCl: space group F-43m, 2 atoms in the primitive cell, 18.84 Å³ per atom, 4.36 g/cm³", "Neighbours: Cu has 4 Cl at 2.30 Å [CuCl₄ tetrahedron]. Cl has 4 Cu at 2.30 Å. The shortest Cu–Cu distance is 3.76 Å.", "Formation energy: −0.547 eV per atom, from fcc Cu (space group Fm-3m) and Cl₂ molecules.", "Magnetism: no moments. No lower state came from starting with parallel or opposed spins.", "Band gap (r²SCAN+D3): 1.01 eV, direct, at Γ."]}, "run_times": {"this_calculation": ["r²SCAN+D3 single point, 4 runs: from 2 s (2 atoms, 1,024 k-points) to 18 s (4 atoms, 108 k-points, spin-polarised, light settings) on 4 vCPUs (Intel Xeon), summing to 26 s.", "r²SCAN+D3 relaxation (2 atoms, 8×8×8 k-mesh, 4 steps): 5 s on 4 vCPUs (Intel Xeon).", "r²SCAN+D3 single point with band energies, 2 runs (2 atoms, 6×6×6 k-mesh): 1 s (bands at 2 k-points) and 2 s (bands at 68 k-points) on 4 vCPUs (Intel Xeon).", "s-dftd3, D3 dispersion energies at several volumes (2 atoms): 2 s on 4 vCPUs (AMD EPYC).", "Together these used 2.4 vCPU-minutes."]}}